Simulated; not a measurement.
{"subject": "Diffusion of one W adatom on Zr(0001)", "series": ["Adatoms on Zr(0001), in which the adatom changes", "W adatoms on metals' close-packed faces, in which the substrate's metal changes"], "substrate": "The cell has Zr₆₄ and one adatom, in 12.74 × 12.74 Å at 60°, and is 22.8 Å high. It was cut from the hcp crystal (a = 3.185 Å in PBEsol, and r²SCAN+rVV10's c/a of 1.589), with close-packed rows along x, and its lowest 32 atoms are held. The clean slab was relaxed in each semilocal method, also from one random shake, which found nothing lower by over 0.02 eV. No other reconstruction was tried, whatever the real face does.", "method": {"PBEsol": "Plane-wave PAW in the DFT code, with a cutoff of 420 eV (the middle of a smooth one), 3 × 3 k-points centred on Γ, Gaussian smearing of 0.15 eV extrapolated to zero, and a dipole correction. Sites and saddles were run without spin, unless a test of each found a lower magnetic state. Each site and saddle is converged to 0.03 eV/Å on DFT's own forces, and each saddle's DFT curvature along its path is negative or nearly zero, unless a doubt says otherwise. Forces had an SCF tolerance of 1e-6 eV an atom, which is looser than the default. Each energy had the default, and the program's search for lower electronic states. In a magnetic slab that search keeps the order of the slab's moments.", "r²SCAN+rVV10": "Converged in the same way at its own lattice constant (+1.5%), with a cutoff of 450 eV. PBEsol's points didn't give its barriers, so it had a search of its own, from those paths.", "RPBE": "Converged in the same way at its own lattice constant (+2.4%), with a cutoff of 420 eV. Its points began at PBEsol's, and it had no search of its own for other sites or paths.", "search": "The learned potential PET-MAD-S v1.6.0 and then PET-OMAD-S v1.0.0, corrected to this case's 33 PBEsol points, proposed the structures. From 6 unlike places it found 1 site and traced 1 path between sites, and 2 exchanges with one surface atom, of which DFT followed the lowest if it came within about 0.6 eV of the hops. Every energy here is DFT's, but which sites a saddle joins, and the stability of each point in other directions, rest on that corrected potential.", "left_out": "The energies have no zero-point or thermal part, and no spin–orbit coupling. The cell is neutral, and the surface has no defects but those named."}, "known_errors": ["Against 87 measured barriers on flat faces, mostly of metals, r²SCAN+rVV10's median error is 26% (0.08 eV), more often too high than too low, which misses our mark of 20%. Between cases that share an adatom or a substrate and differ by over 0.1 eV, it has the right order in 169 of 186 pairs, with a mean error of 47% of the mean difference. The measurements have errors too, and those of different laboratories sometimes differ severalfold. On the 67 that all three have, the median errors are 25% in r²SCAN+rVV10, 26% in PBEsol and 19% in RPBE.", "Against 26 measured adsorption energies of metal atoms, nearly all on metals, r²SCAN+rVV10's median error is 26% (0.53 eV; always guessing the measured median gives 15%), and it binds too strongly in 21. That misses our mark of 10%.", "A harder search from other starts, begun on another potential, was made for 24 random cases of this sort. It changed none of 31 barriers by over 0.03 eV, and 2 more had a value in only one of the searches. Rearranged structures are only met by chance, and it met one over 0.1 eV below the usual search's lowest in 1 of those cases. In one its lowest site was 1.6 eV (20%) higher.", "In 15 random cases on flat metals, two more layers with a finer k-mesh and more vacuum changed barriers by a mean of 0.01 eV (2% of their mean size) and at most 0.03 eV, and adsorption energies by a mean of 0.04 eV (1% or less of their mean size) and at most 0.14 eV. In 1 case the larger cell gave no barrier. In one more the two cells' lowest sites were unlike structures, 2.8 eV apart.", "In 11 random cases on flat metals, a wider cell changed barriers by a mean of 0.01 eV (3% of their mean size) and at most 0.07 eV, and adsorption energies by a mean of 0.04 eV (1% of their mean size) and at most 0.11 eV. In one more the two cells' lowest sites were unlike structures, 1.1 eV apart."], "meanings": "An adsorption energy is from the clean slab and the free atom, and is negative where the atom binds. A barrier for hopping is the highest saddle on the lowest route that was found from the adatom's lowest site to a copy of it, less that site's energy. A structure counts as rearranged, and not as a site, if an atom of the slab has left its place, or if the adatom lies over 2 Å below where it would touch the slab from above (by covalent radii). In an exchange the adatom takes a surface atom's place, and that atom becomes the adatom. Its barrier also counts from the lowest site.", "doubts": ["Some of these results are doubtful; see the notes after them."], "energies_eV": {"barrier for hopping, in the easiest direction": {"PBEsol": 0.382, "r²SCAN+rVV10": 0.245, "RPBE": 0.324}, "barrier for exchange with a surface atom": {"PBEsol": 0.321, "r²SCAN+rVV10": 0.45, "RPBE": 0.486}, "adsorption energy": {"PBEsol": -6.413, "r²SCAN+rVV10": -5.256, "RPBE": -5.094}, "energy after an exchange, from the adatom's lowest site": {"PBEsol": -1.653}}, "agreement_between_methods": ["The barrier for hopping spans 0.137 eV among these 3 methods, or 43% of their mean size.", "The adsorption energy spans 1.319 eV among these 3 methods, or 24% of their mean size.", "Of the easiest hop and exchange, the easiest hop is lower in r²SCAN+rVV10 and RPBE, while exchange is lower in PBEsol.", "They agree on the sign of each energy that more than one of them gives."], "rates_per_second": {"about": "At 25, 100, 250 and 400 °C, for crossing one copy of that saddle from the site that its barrier counts from, by transition-state theory with no tunnelling or recrossing. Every method takes PBEsol's prefactors, which treat the adatom alone, on a held slab, as a quantum harmonic oscillator. The prefactors haven't been checked against measurements, and an error of 0.1 eV in a barrier changes a rate 49-fold at 25 °C and 5.6-fold at 400 °C.", "hopping, in the easiest direction": {"prefactor": "1.8e12, 1.8e12, 1.8e12, 1.8e12 (from vibrations of 1.9, 2.1 and 4.4 THz at the site, and 2.4 and 4.1 THz across the saddle)", "PBEsol": "6.2e5, 1.2e7, 3.7e8, 2.4e9", "r²SCAN+rVV10": "1.3e8, 8.7e8, 7.7e9, 2.6e10", "RPBE": "5.9e6, 7.5e7, 1.3e9, 6.6e9", "fastest_over_slowest": "2.1e2, 71, 21, 11"}, "exchange with a surface atom": {"prefactor": "1.8e12, 1.8e12, 1.8e12, 1.8e12 (assumed to be that for hopping in the easiest direction, so these rates may be tenfold off or more)", "PBEsol": "6.7e6, 8.2e7, 1.4e9, 7.0e9", "r²SCAN+rVV10": "4.4e4, 1.5e6, 8.2e7, 7.6e8", "RPBE": "1.1e4, 4.8e5, 3.7e7, 4.1e8", "fastest_over_slowest": "6.2e2, 1.7e2, 39, 17"}}, "routes_in_PBEsol": {"barrier for hopping, in the easiest direction": "Routes of this height span the whole plane. On the corrected potential one of them has 1 move, of 3.2 Å, and advances by (3.2, 0.0) Å.", "barrier for exchange with a surface atom": "On the corrected potential the Zr atom that is pushed out ends 2.2 Å from where the adatom was."}, "sites_and_saddles_in_PBEsol": {"lowest site": {"place": "an fcc hollow (above no atom of the second layer)", "nearest_neighbours_A": "2 Zr at 2.54, 1 Zr at 2.57", "height_over_the_clean_slab's_outermost_atom_A": 1.63, "most_displaced_atom_of_the_slab": "Zr, by 0.24 Å", "adatom's_Hirshfeld_moment_muB": 0.0, "change_in_the_work_function_eV": -0.11, "atoms_around_the_adatom_A": "W 0.00 0.00 0.00; Zr 1.61 0.82 -1.78; Zr -1.61 0.82 -1.78; Zr 0.00 -1.92 -1.71; Zr 0.00 3.39 -1.46; Zr -3.08 -1.89 -1.49; Zr 3.08 -1.89 -1.49"}, "saddle of the hop": {"energy_over_the_lowest_site_eV": 0.382, "place": "0.7 Å from an hcp hollow (above an atom of the second layer)", "nearest_neighbours_A": "1 Zr at 2.44, 2 Zr at 2.69", "height_over_the_clean_slab's_outermost_atom_A": 1.57, "most_displaced_atom_of_the_slab": "Zr, by 0.54 Å", "adatom's_Hirshfeld_moment_muB": 0.0, "change_in_the_work_function_eV": -0.12, "adatom's_rough_share_of_the_motion_along_the_path": 0.62, "atoms_around_the_adatom_A": "W 0.00 0.00 0.00; Zr 0.00 1.28 -2.08; Zr 1.50 -1.66 -1.49; Zr -1.50 -1.66 -1.48; Zr 2.96 1.10 -1.35; Zr -2.96 1.10 -1.35"}, "saddle of the exchange": {"energy_over_the_lowest_site_eV": 0.321, "nearest_neighbours_A": "1 Zr at 2.42, 1 Zr at 2.46, 1 Zr at 2.61, 1 Zr at 2.72", "height_over_the_clean_slab's_outermost_atom_A": 0.55, "most_displaced_atom_of_the_slab": "Zr, by 0.89 Å", "adatom's_Hirshfeld_moment_muB": 0.0, "change_in_the_work_function_eV": -0.02, "adatom's_rough_share_of_the_motion_along_the_path": 0.65, "atoms_around_the_adatom_A": "W 0.00 0.00 0.00; Zr 1.18 -2.09 -0.28; Zr -1.24 1.96 -0.82; Zr 2.33 1.12 -0.38; Zr -2.24 -1.50 -0.39; Zr -0.75 -0.65 -2.78; Zr 0.78 2.13 -2.94; Zr 2.32 -0.71 -2.84; Zr 0.82 4.06 -0.54"}, "end of the exchange": {"energy_over_the_lowest_site_eV": -1.653, "place": "in the place of the atom that it pushed out", "nearest_neighbours_A": "1 Zr at 2.45, 1 Zr at 2.67", "height_over_the_clean_slab's_outermost_atom_A": -0.42, "most_displaced_atom_of_the_slab": "Zr, by 1.94 Å, with its neighbours 1 W at 2.45 Å", "adatom's_Hirshfeld_moment_muB": 0.0, "change_in_the_work_function_eV": -0.37, "atoms_around_the_adatom_A": "W 0.00 0.00 0.00; Zr 0.86 -0.50 2.23; Zr -1.40 0.81 -2.13; Zr 0.36 -2.00 -2.13; Zr 1.92 0.69 -2.13; Zr 1.73 2.33 0.52; Zr -1.15 -2.67 0.52; Zr -2.90 -0.10 0.54; Zr -1.36 2.56 0.54; Zr 1.81 -2.74 0.35; Zr 3.28 -0.20 0.35; Zr -2.81 -1.93 -1.94; Zr 0.27 3.40 -1.94"}}, "in_the_other_searches": {"r²SCAN+rVV10": {"lowest site": {"place": "0.3 Å from a bridge", "nearest_neighbours_A": "1 Zr at 2.55, 1 Zr at 2.56, 1 Zr at 2.83", "size_of_the_adatom's_moment_muB": 1.28}, "saddle of the easiest hop": {"place": "0.7 Å from an hcp hollow (above an atom of the second layer)", "nearest_neighbours_A": "1 Zr at 2.48, 2 Zr at 2.77", "size_of_the_adatom's_moment_muB": 1.65}}}, "clean_surface": {"work_function_eV": {"PBEsol": 4.28, "r²SCAN+rVV10": 4.06, "RPBE": 4.03}, "top_layer's_d_band_centre_from_the_Fermi_level_eV": {"PBEsol": {"Zr": 1.35}}, "largest_Hirshfeld_moment_of_an_atom_muB": {"PBEsol": 0.0, "r²SCAN+rVV10": 1.06, "RPBE": 0.62}}, "free_atom": {"moment_muB": {"PBEsol": 6.0, "r²SCAN+rVV10": 6.0, "RPBE": 6.0}, "note": "Each is that method's lowest state, while the real atom has 4 unpaired electrons (by ASE's table)."}, "notes_on_the_results": {"doubts": ["For the saddle of the exchange, the program warned in r²SCAN+rVV10 that a lower magnetic order may exist.", "For the lowest site, saddle of the hop, saddle of the exchange and clean slab, the program warned in RPBE that it couldn't confirm the electronic state as the lowest.", "The methods give the adatom unlike spins at its lowest site, with 0.0 μB in PBEsol, 1.3 μB in r²SCAN+rVV10 and 0.1 μB in RPBE.", "The clean slab is magnetic in r²SCAN+rVV10 (up to 1.06 μB on an atom) and RPBE (up to 0.62 μB on an atom), but not in PBEsol. That magnetism may be an error of the functional, which its values then carry."]}, "run_times": ["r²SCAN+rVV10 relaxation of a bulk metal in the DFT code (2 atoms): 15 s on 8 vCPUs (AMD EPYC).", "r²SCAN+rVV10 relaxation of a clean slab (64 atoms): 4,417 s on 16 vCPUs (AMD EPYC).", "PBEsol relaxation of a bulk metal in the DFT code (2 atoms): 10 s on 8 vCPUs (AMD EPYC).", "PBEsol relaxation of a clean slab, 2 runs (64 atoms): 70 to 541 s each on 16 vCPUs (AMD EPYC).", "search for sites and paths on the learned potential PET-MAD-S v1.6.0 (65 atoms): 186 s on 8 vCPUs (AMD EPYC).", "PBEsol single points that steer the search in the DFT code, 7 runs (65 atoms): 156 to 942 s each on 16 vCPUs (AMD EPYC, Intel Xeon).", "search for sites and paths on the learned potential PET-OMAD-S v1.0.0, corrected to the DFT points so far, 17 runs (65 atoms): 102 to 322 s each on 8 vCPUs (AMD EPYC, Intel Xeon).", "PBEsol points that settle a minimum, and its search for lower states, in the DFT code, 2 runs (65 atoms): 369 to 1,020 s each on 16 vCPUs (AMD EPYC, Intel Xeon).", "PBEsol points that settle a saddle, and its search for lower states, in the DFT code, 2 runs (65 atoms): 915 to 922 s each on 16 vCPUs (AMD EPYC 9755, Intel Xeon).", "PBEsol single point of a clean slab, with the search for lower states, in the DFT code (64 atoms): 431 s on 16 vCPUs (AMD EPYC).", "PBEsol states of a free atom in the DFT code (1 atoms): 13 s on 8 vCPUs (AMD EPYC).", "PBEsol single points for the adatom's vibrations in the DFT code, 2 runs (65 atoms): 244 to 319 s each on 16 vCPUs (Intel Xeon).", "r²SCAN+rVV10 single point of a clean slab, with the search for lower states, in the DFT code (64 atoms): 990 s on 16 vCPUs (AMD EPYC).", "r²SCAN+rVV10 states of a free atom in the DFT code (1 atoms): 31 s on 8 vCPUs (AMD EPYC).", "r²SCAN+rVV10 points that settle a minimum, and its search for lower states, in the DFT code, 3 runs (65 atoms): 1,609 to 3,458 s each on 16 vCPUs (AMD EPYC, Intel Xeon).", "r²SCAN+rVV10 points that settle a saddle, and its search for lower states, in the DFT code, 4 runs (65 atoms): 2,259 to 7,356 s each on 16 vCPUs (Intel Xeon, Intel Xeon 6975P-C).", "r²SCAN+rVV10 single points that steer the search in the DFT code, 2 runs (65 atoms): 1,414 to 2,780 s each on 16 vCPUs (AMD EPYC, Intel Xeon).", "r²SCAN+rVV10 points that settle a saddle, and its search for lower states, in the DFT code, 2 runs (65 atoms): 118 to 120 s each on one H100.", "RPBE relaxation of a bulk metal in the DFT code (2 atoms): 9 s on 8 vCPUs (AMD EPYC).", "RPBE relaxation of a clean slab, 2 runs (64 atoms): 153 to 916 s each on 16 vCPUs (Intel Xeon).", "RPBE single point of a clean slab, with the search for lower states, in the DFT code (64 atoms): 1,692 s on 16 vCPUs (Intel Xeon).", "RPBE states of a free atom in the DFT code (1 atoms): 13 s on 8 vCPUs (AMD EPYC).", "RPBE points that settle a minimum, and its search for lower states, in the DFT code (65 atoms): 2,083 s on 16 vCPUs (AMD EPYC 9755).", "RPBE points that settle a saddle, and its search for lower states, in the DFT code, 2 runs (65 atoms): 1,810 to 3,101 s each on 16 vCPUs (AMD EPYC 9755, Intel Xeon 6975P-C).", "PBEsol points that settle a saddle, and its search for lower states, in the DFT code (65 atoms): 43 s on one H100.", "r²SCAN+rVV10 single points that steer the search in the DFT code, 2 runs (65 atoms): 26 to 55 s each on one H100.", "r²SCAN+rVV10 points that settle a minimum, and its search for lower states, in the DFT code (65 atoms): 71 s on one H100.", "RPBE points that settle a saddle, and its search for lower states, in the DFT code (65 atoms): 73 s on one H100.", "PBEsol points that settle a minimum, and its search for lower states, in the DFT code (65 atoms): 38 s on one H100.", "RPBE points that settle a minimum, and its search for lower states, in the DFT code (65 atoms): 82 s on one H100."]}